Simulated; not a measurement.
{"material": "amorphous SiO₂/largely crystalline HfO₂ with an oxide layer of 75% Ce and 25% Ac", "family": "dipole layers between amorphous silica and largely crystalline hafnia", "design": {"dopant": "Ac", "codopant": "Ce", "share": 75}, "added_cations_1e14_per_cm2": {"Ac": 1.81, "Ce": 5.44}, "method": "Learned potentials made this structure. NEP89 quenched the two films, and PET-MAD relaxed them, and then, with every mass set to 25 u, melted the middle of the stack at 5000 K, held it at 3200 K for 4.5 ps, cooled it to 1400 K in 9 ps and then to 100 K, and relaxed it. r²SCAN at 500 eV (PAW, Γ point, dipole correction) then relaxed it for up to 12 steps, towards 0.12 eV/Å. Atoms tagged 0 stayed where the potentials put them, and those tagged 2 moved as one body. The undoped stacks' and crystalline oxides' values were calculated beforehand in the DFT code, with the same PAW files. A threshold shift is the vacuum step of a blank, which is the same stack with a layer of HfO₂, less this stack's.", "check_against_measurements": "This method missed its check: for six elements, differences between mean shifts were 0.32 V off, where 0.25 was allowed and predicting no change gives 0.44. That supports a large change's direction, and not its size. The other quantities are unchecked. No measured shift was compared for Ac. No measured shift was compared for Ce.", "limits": "There is no silicon channel, gate metal or fixed charge, and the layer was put at the interface by hand. The potentials have no explicit long-range electrostatics. PET-MAD's energies favour large dipoles more than r²SCAN's do, so it probably exaggerates differences between layers. The slab's free faces can set its gap. The melt's height is fixed by an assumed volume for each oxide, which the added thickness mostly repeats.", "note": "This is one small glass. Its step scatters from glass to glass by 0.6 to 1.2 V, depending on the layer, so only the mean of many is a prediction. A state's shares are as the DFT code divides it among the atoms, and another division would give other shares.", "zero_of_the_shifts": "The blank only adds HfO₂ to HfO₂, which should shift nothing, yet its vacuum step lies 0.26 ± 0.05 V from that of the stack with no layer, for an unknown cause. So the zero of these shifts is unsure by about that much, and those from the blank were mostly more negative than the measured ones.", "threshold_shift_of_all_cells_V": {"mean": -0.595, "standard_error": 0.069, "cells": 121, "mean_from_the_stack_with_no_layer": -0.328}, "r2SCAN": {"vacuum_step_hafnia_less_silica_eV": -1.052, "slab_gap_eV": 1.266, "highest_filled_state_shares": {"Si": 0.0, "O": 0.95, "Hf": 0.04, "Ce": 0.01, "Ac": 0.0}, "lowest_empty_state_shares": {"Si": 0.0, "O": 0.04, "Hf": 0.0, "Ce": 0.96, "Ac": 0.0}, "threshold_shift_V": -0.86, "largest_force_left_eV_per_angstrom": 0.104, "dopants": {"Ac": {"effective_coordination_number": 8.09, "oxygen_bond_angstrom": 2.64, "share_of_its_oxygens_on_Si": 0.22, "share_of_its_oxygens_on_Hf": 0.72}, "Ce": {"effective_coordination_number": 4.85, "oxygen_bond_angstrom": 2.229, "share_of_its_oxygens_on_Si": 0.48, "share_of_its_oxygens_on_Hf": 0.39}}, "Si_O_Si_bridges": 42, "oxygens_on_one_Si": 12, "O_O_bonds": 0}, "structure_from_the_learned_potentials": {"cell_angstrom": [10.5, 10.5, 30.0], "elements": "Si Si O O O O Si Si O Si Si Si O O Si O O O O O Si Si Si O Si Si O O Si Si O Si O O O O O Si Si O O O O O O O O O O O Si O Si O O O Si O O O Si O O O O O O O O Si Si O O O O O O O O Hf Hf O Hf Hf O O Hf O O Hf Hf O O O Hf O O O O O O O Hf O O Hf Hf Hf Hf O O Hf Hf O O O Hf Hf O O O O O O Hf O O Hf Hf O O O O Hf O O Hf O O O Hf O Hf O O O Ce O O O O O O Ce O O O O Ce Ac Ce O O Ac Ce Ce O", "tags": "01010001011101111101010101100000111011110001101110110101101000011001101012222211222222211221121212121111111222211221222111212212121221111122111111111111111111111111111", "positions_angstrom": [[0.085, 1.847, 6.492], [1.098, 8.209, 9.537], [5.733, 1.923, 9.154], [9.111, 1.695, 12.321], [9.48, 2.924, 5.86], [9.494, 8.159, 6.432], [8.336, 3.964, 6.487], [1.313, 10.252, 11.94], [6.788, 7.422, 6.202], [4.389, 4.624, 11.078], [7.01, 1.893, 10.125], [5.648, 4.381, 13.631], [6.843, 3.628, 5.913], [0.857, 5.874, 14.061], [4.592, 7.499, 11.509], [3.745, 3.551, 10.035], [5.812, 5.219, 10.542], [0.85, 1.16, 11.265], [8.656, 5.58, 6.383], [7.092, 4.592, 12.838], [0.212, 9.227, 6.783], [10.414, 2.417, 11.667], [4.4, 2.756, 8.759], [7.242, 1.743, 14.064], [8.275, 7.118, 6.863], [8.808, 7.176, 9.949], [1.553, 9.13, 10.776], [4.267, 8.167, 5.42], [3.259, 9.254, 6.17], [3.869, 7.798, 8.539], [1.657, 8.867, 6.059], [5.261, 3.991, 6.174], [5.46, 3.495, 14.957], [8.349, 5.834, 10.742], [0.262, 9.589, 12.988], [4.216, 2.88, 5.549], [6.153, 7.733, 11.993], [7.709, 0.995, 12.738], [7.226, 4.802, 11.221], [7.467, 3.362, 10.599], [1.594, 2.156, 5.942], [10.28, 0.24, 6.296], [2.362, 7.375, 8.967], [4.631, 8.031, 9.962], [5.285, 5.921, 14.033], [8.092, 7.309, 8.484], [8.35, 1.436, 9.345], [2.682, 0.146, 12.722], [9.178, 1.195, 16.012], [3.715, 9.208, 7.741], [10.213, 2.427, 16.329], [8.395, 8.437, 10.88], [5.203, 6.975, 6.099], [10.415, 3.512, 15.138], [8.313, 3.641, 8.068], [6.662, 1.097, 11.474], [7.613, 8.4, 12.304], [0.012, 2.103, 8.093], [10.423, 7.133, 9.864], [4.516, 6.73, 7.539], [3.172, 1.799, 6.22], [5.078, 5.465, 5.474], [3.427, 1.845, 7.83], [0.632, 3.48, 12.669], [10.05, 3.266, 10.315], [3.462, 0.288, 5.663], [4.916, 3.97, 7.786], [7.618, 9.885, 12.975], [2.966, 0.321, 15.829], [9.313, 2.744, 8.961], [0.947, 4.232, 14.088], [0.502, 9.185, 8.401], [5.522, 0.965, 16.058], [4.258, 4.25, 22.767], [1.781, 2.494, 24.525], [4.59, 6.0, 24.579], [9.84, 2.492, 24.579], [1.782, 5.997, 24.526], [4.957, 8.406, 15.525], [9.536, 2.968, 19.405], [3.148, 9.496, 23.052], [7.03, 9.498, 24.523], [5.735, 7.746, 24.153], [0.484, 4.242, 24.154], [4.258, 0.748, 22.768], [1.73, 7.747, 22.566], [0.483, 7.743, 24.153], [2.736, 5.943, 20.955], [0.619, 6.908, 19.577], [0.486, 0.743, 24.155], [8.398, 9.495, 23.052], [1.84, 0.798, 19.388], [8.126, 4.358, 19.477], [9.51, 0.744, 22.767], [3.852, 0.825, 20.196], [6.98, 7.743, 22.566], [9.202, 3.225, 17.358], [1.781, 9.495, 24.525], [0.74, 9.201, 20.762], [7.032, 5.998, 24.526], [5.994, 9.489, 19.837], [4.331, 7.364, 19.416], [6.457, 3.718, 20.284], [7.411, 9.143, 16.429], [3.117, 2.546, 20.958], [9.698, 7.951, 20.441], [1.933, 4.181, 20.34], [3.147, 5.999, 23.052], [5.733, 0.746, 24.154], [4.59, 9.496, 24.579], [7.028, 2.495, 24.524], [2.396, 7.853, 20.101], [4.72, 5.588, 18.415], [9.841, 5.993, 24.577], [1.73, 4.246, 22.569], [5.677, 1.774, 20.35], [8.397, 2.493, 23.053], [8.398, 5.994, 23.052], [4.588, 2.499, 24.58], [8.48, 9.581, 21.029], [8.126, 2.353, 20.905], [0.235, 9.634, 16.633], [9.508, 4.242, 22.768], [3.981, 5.669, 16.556], [3.148, 2.498, 23.052], [6.98, 0.745, 22.567], [0.396, 2.661, 20.881], [5.733, 4.247, 24.155], [8.921, 10.011, 17.38], [6.978, 4.247, 22.569], [8.233, 6.591, 20.776], [1.73, 0.748, 22.567], [9.509, 7.745, 22.765], [6.31, 7.417, 20.222], [8.32, 7.523, 13.472], [5.611, 5.493, 20.472], [7.325, 0.522, 20.18], [2.456, 8.736, 18.285], [4.259, 7.748, 22.765], [9.84, 9.493, 24.578], [0.469, 0.642, 20.777], [0.408, 4.363, 19.03], [1.887, 10.393, 17.465], [3.33, 9.545, 20.974], [7.262, 0.7, 18.129], [2.184, 8.228, 14.933], [3.219, 6.432, 14.684], [4.028, 0.722, 18.227], [1.114, 1.964, 16.974], [3.709, 6.06, 11.44], [6.594, 6.863, 18.308], [3.796, 8.16, 12.75], [5.779, 3.809, 18.313], [3.895, 9.858, 14.209], [3.179, 4.28, 18.76], [7.465, 5.258, 16.041], [9.535, 0.823, 19.248], [4.619, 3.831, 12.476], [7.076, 2.37, 16.08], [9.138, 5.905, 17.914], [5.492, 9.715, 17.404], [2.462, 4.049, 14.67], [9.316, 7.264, 15.947], [3.511, 2.912, 16.589], [7.005, 7.02, 15.359], [10.49, 8.096, 14.5], [8.967, 8.472, 18.676]]}, "structure_after_r2SCAN": {"cell_angstrom": [10.5, 10.5, 30.0], "elements": "Si Si O O O O Si Si O Si Si Si O O Si O O O O O Si Si Si O Si Si O O Si Si O Si O O O O O Si Si O O O O O O O O O O O Si O Si O O O Si O O O Si O O O O O O O O Si Si O O O O O O O O Hf Hf O Hf Hf O O Hf O O Hf Hf O O O Hf O O O O O O O Hf O O Hf Hf Hf Hf O O Hf Hf O O O Hf Hf O O O O O O Hf O O Hf Hf O O O O Hf O O Hf O O O Hf O Hf O O O Ce O O O O O O Ce O O O O Ce Ac Ce O O Ac Ce Ce O", "tags": "01010001011101111101010101100000111011110001101110110101101000011001101012222211222222211221121212121111111222211221222111212212121221111122111111111111111111111111111", "positions_angstrom": [[0.085, 1.847, 6.492], [1.083, 8.193, 9.529], [5.733, 1.923, 9.154], [9.036, 1.669, 12.355], [9.48, 2.924, 5.86], [9.494, 8.159, 6.432], [8.336, 3.964, 6.487], [1.222, 10.215, 11.919], [6.788, 7.422, 6.202], [4.368, 4.598, 11.051], [7.01, 1.852, 10.112], [5.583, 4.318, 13.612], [6.843, 3.628, 5.913], [0.645, 5.772, 14.066], [4.529, 7.481, 11.5], [3.709, 3.544, 10.008], [5.798, 5.187, 10.534], [0.724, 1.093, 11.214], [8.656, 5.58, 6.383], [7.036, 4.573, 12.855], [0.212, 9.227, 6.783], [10.328, 2.36, 11.65], [4.4, 2.756, 8.759], [7.047, 1.684, 13.988], [8.275, 7.118, 6.863], [8.786, 7.144, 9.95], [1.537, 9.102, 10.774], [4.267, 8.167, 5.42], [3.259, 9.254, 6.17], [3.869, 7.798, 8.539], [1.657, 8.867, 6.059], [5.261, 3.991, 6.174], [5.33, 3.428, 14.926], [8.328, 5.795, 10.738], [0.174, 9.534, 12.958], [4.216, 2.88, 5.549], [6.063, 7.74, 12.058], [7.642, 0.931, 12.718], [7.202, 4.764, 11.232], [7.435, 3.307, 10.654], [1.594, 2.156, 5.942], [10.28, 0.24, 6.296], [2.362, 7.375, 8.967], [4.631, 8.017, 9.961], [5.162, 5.851, 13.985], [8.092, 7.309, 8.484], [8.355, 1.43, 9.327], [2.568, 0.17, 12.707], [8.955, 1.036, 15.893], [3.715, 9.208, 7.741], [9.991, 2.258, 16.236], [8.317, 8.403, 10.86], [5.203, 6.975, 6.099], [10.236, 3.367, 15.072], [8.313, 3.641, 8.068], [6.659, 0.971, 11.406], [7.554, 8.364, 12.287], [0.012, 2.103, 8.093], [10.403, 7.126, 9.876], [4.516, 6.73, 7.539], [3.172, 1.799, 6.22], [5.078, 5.465, 5.474], [3.427, 1.845, 7.83], [0.56, 3.414, 12.637], [10.007, 3.26, 10.325], [3.462, 0.288, 5.663], [4.916, 3.97, 7.786], [7.615, 9.825, 12.999], [2.727, 0.153, 15.798], [9.313, 2.744, 8.961], [0.776, 4.137, 14.071], [0.502, 9.185, 8.401], [5.273, 0.823, 15.966], [3.96, 4.062, 22.67], [1.483, 2.306, 24.428], [4.292, 5.812, 24.481], [9.542, 2.304, 24.482], [1.483, 5.809, 24.428], [4.759, 8.276, 15.514], [9.274, 2.778, 19.296], [2.849, 9.308, 22.954], [6.732, 9.31, 24.426], [5.437, 7.558, 24.056], [0.185, 4.054, 24.057], [3.959, 0.56, 22.671], [1.432, 7.559, 22.469], [0.184, 7.555, 24.056], [2.455, 5.755, 20.861], [0.337, 6.717, 19.505], [0.188, 0.555, 24.057], [8.1, 9.307, 22.954], [1.553, 0.584, 19.37], [7.833, 4.137, 19.326], [9.212, 0.556, 22.67], [3.538, 0.64, 20.148], [6.682, 7.555, 22.469], [8.955, 3.052, 17.244], [1.483, 9.307, 24.428], [0.503, 9.005, 20.667], [6.734, 5.81, 24.429], [5.77, 9.276, 19.744], [4.061, 7.179, 19.313], [6.182, 3.512, 20.157], [7.159, 9.05, 16.339], [2.85, 2.389, 20.861], [9.439, 7.772, 20.372], [1.653, 4.002, 20.246], [2.848, 5.811, 22.955], [5.434, 0.558, 24.057], [4.291, 9.308, 24.481], [6.73, 2.307, 24.426], [2.128, 7.663, 20.0], [4.451, 5.415, 18.323], [9.542, 5.805, 24.479], [1.432, 4.058, 22.471], [5.391, 1.571, 20.232], [8.099, 2.305, 22.956], [8.099, 5.806, 22.954], [4.289, 2.311, 24.483], [8.316, 9.485, 20.934], [7.855, 2.155, 20.799], [0.013, 9.497, 16.529], [9.21, 4.054, 22.671], [3.765, 5.561, 16.456], [2.849, 2.31, 22.954], [6.682, 0.557, 22.47], [0.121, 2.443, 20.775], [5.434, 4.059, 24.058], [8.709, 9.843, 17.307], [6.679, 4.059, 22.472], [7.964, 6.405, 20.656], [1.432, 0.56, 22.47], [9.21, 7.557, 22.667], [6.051, 7.205, 20.116], [8.252, 7.435, 13.414], [5.338, 5.282, 20.347], [7.036, 0.336, 20.085], [2.151, 8.53, 18.184], [3.96, 7.56, 22.668], [9.542, 9.305, 24.481], [0.098, 0.423, 20.713], [0.124, 4.183, 18.946], [1.644, 10.24, 17.442], [3.079, 9.337, 20.882], [6.994, 0.539, 18.042], [2.028, 8.078, 14.842], [3.051, 6.276, 14.599], [3.744, 0.494, 18.171], [0.872, 1.802, 16.922], [3.681, 6.025, 11.42], [6.325, 6.704, 18.197], [3.66, 8.133, 12.688], [5.472, 3.591, 18.173], [3.72, 9.77, 14.184], [2.884, 4.144, 18.648], [7.282, 5.147, 15.936], [9.293, 0.642, 19.073], [4.583, 3.774, 12.433], [6.864, 2.233, 16.041], [8.934, 5.744, 17.833], [5.255, 9.548, 17.352], [2.295, 3.97, 14.631], [9.075, 7.24, 15.9], [3.32, 2.73, 16.528], [6.85, 6.945, 15.264], [10.339, 8.018, 14.46], [8.713, 8.317, 18.602]]}, "run_times": ["melt and quench of 2 cells with the learned potential PET-MAD, 64 runs (167 atoms): 2,176 to 5,663 s each on 4 vCPUs (AMD EPYC, Intel Xeon).", "r²SCAN relaxation, 126 runs (167 atoms): 623 to 8,731 s each on 16 vCPUs (AMD EPYC, Intel Xeon).", "HSE06 single point, 4 runs (167 atoms): 1,169 to 1,828 s each on 16 vCPUs (AMD EPYC, Intel Xeon).", "r²SCAN relaxation, with no result as it passed its time limit: 21,604 s on 16 vCPUs (Intel Xeon)."]}